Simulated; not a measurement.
{"formula": "Lu2Hf2O7", "space_group": "C2/m", "property": "Seebeck coefficient against doping and temperature", "of": {"carriers": "holes"}, "method": {"name": "Boltzmann equation at a constant relaxation time, on r²SCAN's bands with spin–orbit coupling", "program": "The DFT code and BoltzTraP2 26.3.1", "known_error": "In our only tests with gaps over 1 eV in r²SCAN, on three oxides and TiCoSb, whose gaps reach 2.2 eV, it fell short of all 14 measured coefficients, typically by a third."}, "notes": ["r²SCAN puts lutetium's filled 4f level too high, which may make the holes too heavy. In our tests on 66 wide-gap oxides of Lu, their conductivity mass in r²SCAN was typically 1.5 times that on HSE06's bands, and in 20 it was over twice that.", "BoltzTraP2 interpolated the bands from 175 k-points that symmetry leaves distinct, and misses further points near the edges by about 1 meV.", "Each mass is that of one parabolic band with as many holes and the same conductivity or Seebeck coefficient.", "The values without an axis are for grains of all orientations side by side. In so low a symmetry the axes are the conductivity's principal ones, which are found anew at each doping and temperature.", "While one sign of carrier conducts, the coefficient depends on how the relaxation time changes with energy, and not on its length. The second set of values has scattering in proportion to the density of states, which in doped crystals missed measurements by more, nearly always falling short, and sometimes had the wrong sign.", "Doping only moves the Fermi level in the static crystal's bands, which is crude at 10²¹ per cm³. Phonon drag and polarons are left out, and whether the crystal can be so doped or so heated isn't calculated.", "The remaining notes are on the crystal's structure and ground state.", "The gap in r²SCAN is typically 20 to 30% too narrow, by our tests.", "With spin–orbit coupling a gap in r²SCAN is usually too narrow, so it needn't be nearer the real one than the gap without."], "caution": "Some of these results are doubtful; see the notes after them.", "values": {"net_doping_per_cm3": [1e+18, 1e+19, 1e+20, 1e+21], "seebeck_coefficient_microvolt_per_K": {"300 K": [640, 443, 252, 110], "600 K": [762, 564, 367, 183], "900 K": [823, 624, 427, 234]}, "seebeck_coefficient_with_scattering_by_density_of_states_microvolt_per_K": {"300 K": [561, 364, 173, 12], "600 K": [675, 477, 280, 92], "900 K": [742, 544, 346, 152]}, "seebeck_coefficient_by_axis_microvolt_per_K": {"best conducting": {"300 K": [630, 432, 241, 90], "600 K": [744, 546, 349, 164], "900 K": [804, 606, 408, 215]}, "second": {"300 K": [645, 447, 257, 113], "600 K": [764, 566, 369, 184], "900 K": [825, 626, 428, 235]}, "third": {"300 K": [675, 478, 292, 160], "600 K": [807, 609, 412, 224], "900 K": [858, 660, 462, 267]}}, "conductivity_over_relaxation_time_1e18_per_ohm_m_s": {"300 K": [0.009, 0.089, 0.85, 5.8], "600 K": [0.0043, 0.043, 0.42, 3.5], "900 K": [0.0026, 0.026, 0.26, 2.3]}, "conductivity_over_relaxation_time_by_axis_1e18_per_ohm_m_s": {"best conducting": {"300 K": [0.016, 0.16, 1.5, 9.2], "600 K": [0.0068, 0.068, 0.66, 5.1], "900 K": [0.0037, 0.037, 0.37, 3.2]}, "second": {"300 K": [0.0074, 0.074, 0.7, 5.0], "600 K": [0.0037, 0.037, 0.36, 3.0], "900 K": [0.0022, 0.022, 0.22, 2.0]}, "third": {"300 K": [0.0036, 0.036, 0.35, 3.2], "600 K": [0.0025, 0.025, 0.25, 2.3], "900 K": [0.0018, 0.018, 0.18, 1.7]}}, "fermi_level_below_the_valence_band_top_eV": {"300 K": [-0.13, -0.07, -0.01, 0.08], "600 K": [-0.34, -0.22, -0.1, 0.02], "900 K": [-0.59, -0.41, -0.23, -0.05]}, "conductivity_mass_in_electron_masses": {"300 K": [3.1, 3.2, 3.3, 4.9], "600 K": [6.5, 6.5, 6.7, 8.1], "900 K": [11, 11, 11, 12]}, "seebeck_mass_in_electron_masses": {"300 K": [3.1, 3.1, 3.2, 4.0], "600 K": [4.0, 4.0, 4.0, 4.1], "900 K": [4.3, 4.3, 4.3, 4.3]}, "highest_power_factor_over_relaxation_time_1e10_W_per_m_K2_s": {"300 K": 7.2, "600 K": 12, "900 K": 13}, "doping_at_that_power_factor_per_cm3": {"300 K": 6e+20, "600 K": 1e+21, "900 K": 1e+21}, "seebeck_coefficient_at_that_power_factor_microvolt_per_K": {"300 K": 137, "600 K": 183, "900 K": 234}, "gap_of_these_bands_eV": 4.49}, "structure": {"cell": {"a": 6.805, "b": 9.298, "c": 5.509, "beta": 100.06}, "sites": [["Lu", "4g", 0, 0.31, 0], ["Hf", "4i", 0.2572, 0, 0.3985], ["O", "2c", 0, 0, 0.5], ["O", "4i", 0.4415, 0, 0.733], ["O", "8j", 0.2315, 0.1759, 0.1989]], "relaxed_in": "r²SCAN", "starting_structure": "a calculated one from the Alexandria database"}, "ground_state": {"method": "r²SCAN", "program": "dft", "energy_above_hull_meV_per_atom": 129, "magnetic_order": "none"}, "notes_on_the_results": {"notes": ["The bands have a gap of 4.49 eV, against a gap of 4.60 eV without spin–orbit coupling.", "Within 0.3 eV of their top, the valence bands have maxima at the zone-boundary point k = (0, 1, 0.5) (one valley), at a point near k = (0.42, 0, −0.11) (2 valleys, 0.12 eV lower), at a point near k = (0.15, 0.1, 0.25) (2 valleys, 0.22 eV lower), at a point near k = (0.53, 0, −0.31) (2 valleys, 0.22 eV lower) and further off at other points. Here k is in the reciprocal axes of the conventional cell. Valleys with a barrier of under 15 meV between them count as one.", "The highest power factor is sought among the dopings of 10¹⁷ to 10²¹ per cm³ that give the coefficient the carriers' own sign, and leave the Fermi level within 0.5 eV of the gap. At 600 and 900 K it is still rising at one of those limits.", "The remaining notes are on the crystal's structure and ground state.", "Another structure of this formula, one built by analogy in space group Fd-3m, lies 42 meV per atom below the crystal."]}, "run_times": {"this_property": ["r²SCAN+SOC single point with band energies, 3 runs (11 atoms, 60 k-points): from 12 s (bands at 78 k-points) to 16 s (bands at 123 k-points) on 16 vCPUs, summing to 42 s.", "BoltzTraP2, band interpolation and Boltzmann transport (11 atoms, 16 bands, 175 irreducible k-points): 13 s on 4 vCPUs (AMD EPYC).", "BoltzTraP2, band interpolation and search for valleys (11 atoms, 16 bands, 175 irreducible k-points): 5 s on 4 vCPUs (AMD EPYC).", "Together these used 12 vCPU-minutes."]}}